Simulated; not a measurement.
{"formula": "Sr2Zn4AlSi3", "space_group": "P-4m2", "property": "orbital make-up of the electronic states", "method": {"name": "r²SCAN, with Löwdin's projections of the states", "program": "our DFT code", "known_error": "In our tests on 61 crystals, our DFT code and VASP agreed within 0.05 eV on a centre and 1 point on a share nine times in ten, but another choice of orbitals often changes a share by 10 to 60% of itself, and typically moves a centre by 0.1 eV, or by 0.3 for an early metal's d and 0.7 for a metal's p."}, "notes": ["Our DFT code projects the states on free atoms' orbitals, made orthogonal by Löwdin's method, and our own script averages over energy, so counts and shares are approximate.", "A shell's centre is the mean energy of the middle 80% of its filled states, over all its element's atoms, and its marks are the means around their 10% and 90% points. Its count includes its share of the bonds, so a formally empty shell has one too.", "In our tests against measurement (in arXiv:1505.05245 and arXiv:2007.11150), r²SCAN put the d states of Zn and Cd 1.6 to 3.2 eV too high.", "Energies are from the Fermi level, and states are counted down to −17 eV. A shell may have gaps between its marks, so its centre is a mean and needn't be a level. Weight in a distant band can pull a mark far out, and the centre too.", "Densities of states are of both spins, and are converged to about 5%, except beside narrow peaks and in dips. Those at the Fermi level are averaged over about 0.1 eV, so beside a steep edge they take in its tail.", "The rest of the states lies in shells that aren't named, such as most elements' outer s, or in no orbital, as between the atoms. Most metals' empty p shells aren't projected on, so their neighbours' counts and shares take in part of that weight.", "The empty d shell of Sr is projected on for the shares, and not for the counts.", "The d shell of Sr is wide enough to take in part of the neighbours' states, so its weight at the Fermi level can be too high."], "structure": {"cell": {"a": 4.236, "c": 10.713}, "sites": [["Sr", "2g", 0, 0.5, 0.2431], ["Zn", "1a", 0, 0, 0], ["Zn", "1b", 0.5, 0.5, 0], ["Zn", "2g", 0, 0.5, 0.6387], ["Al", "1c", 0.5, 0.5, 0.5], ["Si", "1d", 0, 0, 0.5], ["Si", "2g", 0, 0.5, 0.8683]], "relaxed_in": "r²SCAN", "starting_structure": "a calculated one from the Alexandria database"}, "values": {"filled_shells": {"Zn 3d": {"electrons_per_atom": 9.9, "centre_eV": -7.82, "lower_mark_eV": -8.1, "upper_mark_eV": -7.4}, "Al 3p": {"electrons_per_atom": 2.8, "centre_eV": -3.24, "lower_mark_eV": -8.6, "upper_mark_eV": -0.7}, "Si 3p": {"electrons_per_atom": 3.9, "centre_eV": -2.93, "lower_mark_eV": -6.5, "upper_mark_eV": -0.9}}, "states_at_the_fermi_level_per_eV_per_atom": 0.21, "mean_states_per_eV_per_atom_in_ranges_from_the_fermi_level": {"−1.5 to 0 eV": 0.31, "−0.3 to 0 eV": 0.17, "0 to 0.3 eV": 0.22, "0 to 1.5 eV": 0.25}, "shares_at_the_fermi_level_percent": {"Si 3p": 37, "Sr 4d": 22, "Al 3p": 14, "Zn 3d": 2, "the rest": 25}, "states_at_the_fermi_level_per_eV_per_atom_of_its_element": {"Sr 4d": 0.23, "Zn 3d": 0.012, "Al 3p": 0.31, "Si 3p": 0.27}}, "ground_state": {"method": "r²SCAN", "program": "our DFT code", "energy_above_hull_meV_per_atom": 17, "magnetic_order": "none"}, "notes_on_the_results": {"notes": ["Within 1.5 eV of the Fermi level the density of states, per eV and atom and averaged over about 0.1 eV, is highest (0.48) at +1.35 eV. Within 1.5 eV of the Fermi level it is lowest (0.064) at +0.60 eV."]}, "run_times": {"this_property": ["Our DFT code, r²SCAN single point with density of states, 2 runs (10 atoms, 324 k-points, 1,536-point k-mesh for the density of states): 24 to 26 s each on 16 vCPUs (AMD EPYC).", "Of these, the runs added for the analysis of the shells (methods run: r²SCAN) used 6.4 vCPU-minutes.", "Of these, the runs added for the analysis of the Fermi level (methods run: r²SCAN) used 6.9 vCPU-minutes.", "A calculation may also rest on runs that weren't added for it."]}}